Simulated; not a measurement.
{"formula": "C14H8Cu2N6O", "space_group": "C2/c", "property": "Bader charges", "method": {"name": "r²SCAN+rVV10, with Bader's analysis of the density", "program": "our DFT code", "known_error": "In our tests on over 100 crystals, our DFT code's and VASP's mean charges of an element differed by 0.01 e in the median, and by about 0.3 e at most, in perchlorates, where our DFT code's match a calculation with all the electrons."}, "notes": ["Sites are numbered by element in the order of the structure's list, and are given only where an element's atoms differ by 0.05 e or more.", "A Bader charge is not an oxidation state: in a salt it's usually smaller, and in an alloy it also counts how the atoms share the space.", "Our own script averages the atoms' charges, and gives any maximum of the density on a bond between two like atoms of a non-metal or metalloid to those atoms.", "The remaining notes are on the crystal's structure and ground state.", "r²SCAN+rVV10 puts Cu's and Ag's filled d levels too high, so such a compound's gap is typically 0.6 to 1.1 eV too narrow, and can close."], "structure": {"cell": {"a": 9.617, "b": 15.542, "c": 9.269, "beta": 108.59}, "sites": [["Cu", "8f", 0.2116, 0.0508, 0.1653], ["C", "8f", 0.0065, 0.2029, 0.4224], ["C", "8f", 0.0482, 0.289, 0.4387], ["C", "8f", 0.0583, 0.3527, 0.1047], ["C", "8f", 0.1155, 0.2908, 0.7831], ["C", "8f", 0.2055, 0.004, 0.4858], ["C", "8f", 0.2043, 0.3282, 0.1619], ["C", "8f", 0.2361, 0.2408, 0.1701], ["O", "4e", 0, 0.7636, 0.25], ["N", "8f", 0.0754, 0.3713, 0.7713], ["N", "8f", 0.1337, 0.1781, 0.1306], ["N", "8f", 0.2067, 0.026, 0.3654], ["H", "8f", 0.0287, 0.4203, 0.0939], ["H", "8f", 0.0862, 0.1511, 0.4526], ["H", "8f", 0.163, 0.3066, 0.4843], ["H", "8f", 0.209, 0.1244, 0.8036]], "relaxed_in": "r²SCAN+rVV10", "starting_structure": "a measured one from the Crystallography Open Database"}, "values": {"mean_charges_e": {"Cu": 0.77, "C": 0.42, "O": -1.15, "N": -1.18, "H": 0.11}, "charges_of_unlike_sites_e": {"C1": 0.53, "C2": -0.03, "C3": -0.01, "C4": 1.14, "C5": 0.75, "C6": -0.01, "C7": 0.55, "N1": -0.76, "N2": -1.28, "N3": -1.51, "H1": 0.11, "H2": 0.11, "H3": 0.07, "H4": 0.14}, "mean_basin_volumes_Å3": {"Cu": 15.6, "C": 9.8, "O": 13.3, "N": 15.2, "H": 6.3}}, "ground_state": {"method": "r²SCAN+rVV10", "program": "our DFT code", "energy_above_hull_meV_per_atom": 292, "magnetic_order": "none"}, "notes_on_the_results": {"notes": ["The remaining notes are on the crystal's structure and ground state.", "Its volume ends 5% smaller than in the measured structure from which it began. The calculation leaves out thermal and zero-point expansion."]}, "run_times": {"this_property": ["Our DFT code, r²SCAN+rVV10 single point with Bader charges (62 atoms, 4×4×4 k-mesh): 44 s on 16 vCPUs (AMD EPYC)."]}}